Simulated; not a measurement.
{"formula": "KCuPu2Cl8", "space_group": "P-1", "property": "effective masses", "method": {"name": "r²SCAN+rVV10 without spin–orbit coupling or phonons, as the bare bands' conductivity masses, averaged over each edge's carriers at 300 K", "program": "The DFT code and BoltzTraP2 26.3.1"}, "notes": ["A carrier's mass is the harmonic mean over directions.", "The distance to the next band is the least at one k-point, among the states within 0.1 eV of the edge.", "A density-of-states mass is that of one band with both spins which would hold as many carriers.", "The moments are held in their order, which a real crystal may have lost at 300 K. Another order, even of nearly the same energy, can halve or double a heavy mass.", "Values are capped at 50 mₑ. A heavier mass is only rough, and the interpolation's noise can make it far too light.", "In reality an actinide's 5f bands are much changed by spin–orbit coupling and by correlation, which are left out, so the figures for any edge that is made of them are only a rough guide.", "Coordinates of k are in the reciprocal axes of the conventional cell.", "The remaining notes are on the crystal's structure and ground state.", "r²SCAN binds monovalent Cu in halides too weakly against divalent Cu and the metal, by 0.3 to 0.5 eV for each Cu atom in our tests against measurement. So it makes the real CuCl, CuBr and CuI unstable, and halides with less Cu too stable.", "A partly filled 5f shell has several states in r²SCAN, and a calculation can end in one that is up to 0.1 eV per atom above the lowest, with another gap and another ranking of the magnetic orders.", "r²SCAN puts the filled 5f levels of plutonium too high and the empty ones too low, so the real gap may be much wider than r²SCAN's, as it was by 1.5 to 2 eV in our tests of three dioxides.", "r²SCAN+rVV10 can choose the wrong magnetic order, or give one to a crystal that really has none."], "caution": "Some of these results are doubtful; see the notes after them.", "values": {"electron_mass_mₑ": 16, "electron_masses_by_direction_mₑ": {"at 10° from [101]": 9.7, "at 20° from a": 12, "normal to the ac plane": "over 50"}, "electron_density_of_states_mass_mₑ": 8.9, "effective_density_of_conduction_states_at_300_K_per_cm3": 6.6e+20, "conduction_bottom_at": "zone-boundary point k = (0.5, 0, 0)", "distance_to_the_next_conduction_band_of_its_spin_eV": 0.0, "distance_to_the_conduction_bottom_of_the_other_spin_eV": 1.64, "hole_mass_mₑ": 26, "hole_masses_by_direction_mₑ": {"at 22° from a": 13, "at 10° from [110]": 28, "normal to the ab plane": "over 50"}, "hole_density_of_states_mass_mₑ": 9.7, "effective_density_of_valence_states_at_300_K_per_cm3": 7.6e+20, "valence_top_at": "zone-boundary point k = (0.5, 0, 0)", "distance_to_the_next_valence_band_of_its_spin_eV": 0.0, "distance_to_the_valence_top_of_the_other_spin_eV": 0.13}, "structure": {"cell": {"a": 5.164, "b": 7.211, "c": 8.828, "alpha": 98.01, "beta": 90.38, "gamma": 96.27}, "sites": [["K", "1a", 0, 0, 0], ["Cu", "1b", 0, 0, 0.5], ["Pu", "2i", 0.4396, 0.4768, 0.7417], ["Cl", "2i", 0.0392, 0.1734, 0.7136], ["Cl", "2i", 0.0418, 0.3708, 0.2372], ["Cl", "2i", 0.4601, 0.7346, 0.5347], ["Cl", "2i", 0.4633, 0.7314, 0.0187]], "relaxed_in": "r²SCAN+rVV10", "starting_structure": "a calculated one from the Alexandria database"}, "ground_state": {"method": "r²SCAN+rVV10", "program": "dft", "energy_above_hull_meV_per_atom": 66, "magnetic_order": "ferromagnetic", "kind_of_order_is_decided_in_this_method": false}, "notes_on_the_results": {"notes": ["Electrons, whose edge lies at the zone-boundary point k = (0.5, 0, 0): 9.68 mₑ at 10° from [101], 11.7 at 20° from a and 1100 normal to the ac plane, with a harmonic mean of 15.8. Their density-of-states mass, that of one band with both spins which would hold as many carriers as all their valleys do, is 8.86 mₑ. At the edge's own wavevector, the next band of its spin lies 0.18 eV higher. Among the states within 0.1 eV of the edge, that vertical distance falls to zero. The other spin's edge lies about 1.64 eV higher.", "Holes, whose edge lies at the zone-boundary point k = (0.5, 0, 0): 13.2 mₑ at 22° from a, 28.0 at 10° from [110] and 220 normal to the ab plane, with a harmonic mean of 25.8. Their density-of-states mass, that of one band with both spins which would hold as many carriers as all their valleys do, is 9.75 mₑ. At the edge's own wavevector, the next band of its spin lies 0.09 eV lower. Among the states within 0.1 eV of the edge, that vertical distance falls to zero. The other spin's edge lies about 0.13 eV lower.", "The gap of these bands, 0.73 eV, is well under HSE06's, 2.76, so their edges may be other states than the real ones, or have other shapes.", "The remaining notes are on the crystal's structure and ground state.", "The crystal's relaxation moved far from the starting structure.", "The crystal's strongest bonds, judged by their lengths, formed layers before its relaxation, and now form a three-dimensional network.", "The ground state's moments on plutonium are the spins alone, without the orbital moments that spin–orbit coupling brings. The real moments on plutonium, and their order, may be quite different, or they may vanish.", "The magnetic order is undecided, since the lowest states are too close to rank with confidence."], "on_the_method": {"known_error": "We have no test on magnets or on bands as narrow as its electrons' and holes', whose masses depend strongly on the functional, and whose real carriers often hop as small polarons."}}, "run_times": {"this_property": ["r²SCAN+rVV10 single point with band energies, 5 runs (12 atoms, 120 k-points, spin-polarised): from 2.4 min (bands at 82 k-points) to 3.9 min (bands at 320 k-points) on 16 vCPUs (Intel Xeon), summing to 14 min.", "BoltzTraP2, band interpolation and Boltzmann transport (12 atoms, 14 bands, 613 irreducible k-points): 11 s on 4 vCPUs (AMD EPYC).", "Together these used 3.8 vCPU-hours."]}}